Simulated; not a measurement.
{"formula": "Na2TmSbS4", "space_group": "P2/m", "property": "relaxed structure and formation energy", "method": {"name": "r²SCAN", "program": "our DFT code", "known_error": "On compounds of trivalent lanthanides with 4f in the core in our tests, it missed measured volumes by 1.5% and five formation enthalpies by 0.1 eV per atom on average. Its competing phases and elements may have used any of our builds. Put on one zero, their energies agreed within 0.13 meV per atom in nine of ten, but about one magnetic run in fifty ended in another state."}, "notes": ["A learned potential took the relaxation's first steps, and DFT finished it. No distortion of lower symmetry was looked for, except any that an order of spins or orbitals brings, so the crystal may be unstable against one.", "The values with spin–orbit coupling rest on a further run, with no atom moved. All the others leave it out.", "The hull is built from a list of measured and predicted phases of these elements, in the same method. Most of those were relaxed by a learned potential and then loosely by DFT, which in a few left the potential's cell as it was.", "A label such as Na1 counts that element's sites, in the structure's order.", "The formation energy is relative to bcc Na, hcp Tm (taken without spin, though weak 5d moments would lower that metal by about 25 meV per atom in r²SCAN with 4f frozen), rhombohedral Sb and orthorhombic S₈.", "Our list of phases has no other structure of this formula, so none was compared.", "Tm is calculated as trivalent, with its 4f electrons held in the core, so their moment and levels are left out. Its PAW file is pslibrary's, regenerated with an added f projector that was set by agreement with VASP.", "Holding 4f in the core leaves false steps in formation energy from one lanthanide to the next. The energy above the hull mostly cancels these steps. A frozen 4f shell overstates the lanthanides' contraction. In our r²SCAN tests against measured cells, insulators' volumes were typically 2% too large with Pr or Nd and 1 to 2% too small with Dy to Tm, against 0.5% too large with Y, La or Lu. Tm's empty 4f level may really lie below the conduction band, and narrow the gap.", "The gap in r²SCAN is typically 20 to 30% too narrow, by our tests.", "Its values with spin–orbit coupling are our DFT code's without it, plus the changes that VASP finds in r²SCAN, since our DFT code can't add it with our PAW files that hold 4f electrons in the core."], "values": {"formation_energy_eV_per_atom": -1.453, "energy_above_hull_meV_per_atom": 29, "band_gap_eV": 1.8, "gap_is_direct": false, "least_direct_gap_eV": 1.95, "density_g_per_cm3": 4.31, "volume_Å3_per_atom": 22.38, "magnetic_order_without_4f_moments": "none", "formation_energy_with_spin_orbit_eV_per_atom": -1.446, "band_gap_with_spin_orbit_eV": 1.75, "least_direct_gap_with_spin_orbit_eV": 1.9, "dimensions_of_bonding": 3, "is_polar": false, "nearest_neighbours_Å": {"Tm–S": 2.71, "Sb–S": 2.75, "Na–S": 2.88}, "neighbours": {"Na1": "6 S (4 at 2.88 and 2 at 2.90 Å) [NaS₆ octahedron, angles 85 to 95°]", "Na2": "6 S at 2.93 Å [NaS₆ octahedron, angles 84 to 96°]", "Tm": "6 S at 2.71 Å [TmS₆ octahedron]", "Sb": "6 S (2 at 2.75 and 4 at 2.76 Å) [SbS₆ octahedron, angles 86 to 94°]", "S1": "2 Tm at 2.71 Å, 1 Sb at 2.75 Å and 3 Na (1 at 2.90 and 2 at 2.93 Å)", "S2": "1 Tm at 2.71 Å, 2 Sb at 2.76 Å and 3 Na (2 at 2.88 and 1 at 2.93 Å)"}, "shortest_distances_of_other_pairs_Å": {"Na–Na": 3.93, "Tm–Tm": 3.93, "Sb–Sb": 3.93, "Tm–Sb": 3.96}, "lowest_mixture_of_other_formulas": [{"formula": "NaSbS2", "space_group": "C2/c", "share_of_atoms": 0.5, "formation_energy_eV_per_atom": -0.808, "structure_is_from": "the Materials Project"}, {"formula": "NaTmS2", "space_group": "R-3m", "share_of_atoms": 0.5, "formation_energy_eV_per_atom": -2.156, "structure_is_from": "the Materials Project"}], "energy_above_that_mixture_meV_per_atom": 29}, "structure": {"cell": {"a": 6.873, "b": 3.935, "c": 6.996, "beta": 108.88}, "sites": [["Na", "1a", 0, 0, 0], ["Na", "1e", 0.5, 0.5, 0], ["Tm", "1f", 0, 0.5, 0.5], ["Sb", "1g", 0.5, 0, 0.5], ["S", "2m", 0.238, 0, 0.7255], ["S", "2n", 0.251, 0.5, 0.2705]], "relaxed_in": "r²SCAN", "before_relaxation": {"source": "a calculated one from the Alexandria database", "space_group": "P2/m", "cell": {"a": 6.907, "b": 3.956, "c": 7.064, "beta": 108.81}, "sites": [["Na", "1a", 0, 0, 0], ["Na", "1e", 0.5, 0.5, 0], ["Tm", "1f", 0, 0.5, 0.5], ["Sb", "1g", 0.5, 0, 0.5], ["S", "2m", 0.2377, 0, 0.724], ["S", "2n", 0.2514, 0.5, 0.272]]}}, "notes_on_the_results": {"notes": ["Through its 6 S, Na1 shares edges with 6 Na, 4 Tm and 2 Sb, and corners with 6 Sb. Through its 6 S, Na2 shares edges with 6 Na, 2 Tm and 4 Sb, and corners with 6 Tm. Through its 6 S, Tm shares edges with 6 Na, 2 Tm and 4 Sb, and corners with 6 Na. Through its 6 S, Sb shares edges with 6 Na, 4 Tm and 2 Sb, and corners with 6 Na.", "No moments survive from a start with parallel spins.", "The band gap is indirect, from the zone-boundary point k = (0, 0.5, 0) to the zone-boundary point k = (0, 0, 0.5). The least direct gap lies at the zone-boundary point k = (0.5, 0, 0). Here k is in the reciprocal axes of the conventional cell.", "In VASP's r²SCAN, the gap with spin–orbit coupling is 1.76 eV, against 1.81 eV without it."]}, "run_times": {"relaxation_and_ground_state": ["The learned potential PET-OMat, first guess at the structure, which DFT may not use (8 atoms): 8 s on 4 vCPUs (AMD EPYC).", "Our DFT code, r²SCAN single point, 2 runs (8 atoms): 10 s (54 k-points, spin-polarised) and 17 s (240 k-points) on 4 vCPUs (Intel Xeon).", "Our DFT code, r²SCAN relaxation (8 atoms, 54 k-points, 6 steps): 27 s on 4 vCPUs (AMD EPYC).", "Our DFT code, r²SCAN single point with band energies, 3 runs (8 atoms, 54 k-points): from 14 s (bands at 11 k-points) to 17 s (bands at 27 k-points) on 4 vCPUs, summing to 47 s."]}}